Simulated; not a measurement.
{"material": "amorphous SiO₂/largely crystalline HfO₂ with an oxide layer of 75% Y and 25% B", "family": "dipole layers between amorphous silica and largely crystalline hafnia", "design": {"dopant": "Y", "codopant": "B", "share": 25}, "added_cations_1e14_per_cm2": {"B": 1.81, "Y": 5.44}, "method": "Learned potentials made this structure. NEP89 quenched the two films, and PET-MAD relaxed them, and then, with every mass set to 25 u, melted the middle of the stack at 5000 K, held it at 3200 K for 4.5 ps, cooled it to 1400 K in 9 ps and then to 100 K, and relaxed it. r²SCAN in our DFT code at 500 eV (PAW, Γ point, dipole correction) then relaxed it for up to 12 steps, towards 0.12 eV/Å. Atoms tagged 0 stayed where the potentials put them, and those tagged 2 moved as one body. The undoped stacks' and crystalline oxides' values were calculated beforehand in our DFT code, with the same PAW files. A threshold shift is the vacuum step of a blank, which is the same stack with a layer of HfO₂, less this stack's.", "check_against_measurements": {"summary": "This method missed its check against measured shifts twice. At first, against the stack with no layer, only three of La, Al, Y, Mg and Sc had the right sign, where four were asked. The blank was brought in after that, and Ti, Ta, Sr and three lanthanides were tried, the last with Y standing in for them in the melt. Differences between layers were then 0.32 V off (root mean square), where 0.25 was allowed and predicting no change gives 0.44. Against the blank, ten of the 11 shifts were too negative, and two of the three measured as positive weren't reproduced. The most negative shift was about twice the largest reported for it, and for the four new elements with negative measured shifts, differences were no better than predicting none. So the check supports a large change's direction, and not its size. Most measured doses are unknown, and two values are inferred from abstracts. The other elements, and the gap, thickness and energy, are unchecked.", "properties": {"threshold shift": {"bar": "missed, with differences between layers 0.32 V off, where 0.25 was allowed and predicting no change gives 0.44, and two of three measured positive shifts not reproduced", "least_change_taken_as_resolved": "0.75 V"}}}, "limits": "There is no silicon channel, gate metal or fixed charge, and the layer was put at the interface by hand. The potentials have no explicit long-range electrostatics. PET-MAD's energies favour large dipoles more than r²SCAN's do, so it probably exaggerates differences between layers. The slab's free faces can set its gap. The melt's height is fixed by an assumed volume for each oxide, which the added thickness mostly repeats.", "zero_of_the_shifts": "The blank only adds HfO₂ to HfO₂, which should shift nothing, yet its vacuum step lies 0.26 ± 0.05 V from that of the stack with no layer, for an unknown cause. So the zero of these shifts is unsure by about that much, and those from the blank were mostly more negative than the measured ones.", "cells": 127, "threshold_shift_V": {"mean": -0.289, "standard_error": 0.069}, "added_thickness_angstrom": {"mean": 2.427, "standard_error": 0.024}, "slab_gap_r2SCAN_plus_HSE06_opening_eV": {"mean": 5.013, "standard_error": 0.043}, "energy_per_cation_from_crystalline_oxide_eV": {"mean": -0.055, "standard_error": 0.031}, "single_cells_shifts_V": [-0.49, -1.05, -0.7, -0.95, -1.08, -0.23, -0.61, -0.17, -0.53, -0.42, 1.5, 0.57, -0.42, -0.24, -0.31, 0.38, -1.41, -1.78, -0.37, 1.25, -0.16, -1.17, -1.78, 1.29, -0.4, -1.45, 0.58, -1.07, -0.35, 0.12, -1.21, -0.38, -1.2, 1.19, 0.07, -0.38, -0.05, -0.55, -0.49, -0.3, -0.23, -0.33, 0.16, -0.32, -0.38, 1.92, -1.1, 0.12, -0.55, -0.52, 0.6, 0.58, -0.57, 0.65, -0.45, -0.91, 0.37, -1.22, -1.05, -0.15, -1.3, -0.38, 0.46, 0.14, 0.52, 0.12, -0.56, -1.38, -0.83, 0.21, -0.22, -1.29, -0.74, -0.82, -0.42, -0.95, -0.61, -0.83, -1.01, -0.3, 0.01, -0.14, -0.59, -0.01, -0.83, -2.37, -0.1, -1.17, 0.12, -0.37, 0.68, 0.92, 2.07, -0.64, -0.65, -0.55, -0.59, -1.78, 0.23, -0.76, -0.36, 1.22, 1.16, 0.2, -1.26, -0.1, 0.23, 0.83, -0.92, 1.54, -0.3, -0.58, -0.23, -0.96, -0.31, -0.52, 0.33, -1.23, 0.3, 0.19, 0.21, 0.29, -0.78, -1.07, -0.36, 0.67, -0.04], "report": "Means over 127 cells, each ± its standard error. Learned potentials melted, quenched and relaxed them, and r²SCAN relaxed their middles further.\nLeft out: 1 because an atom of the melt reached an outer face.\nThreshold shift from the blank: −0.29 ± 0.07 V. Single cells scatter by 0.78 V, with quartiles of −0.80, −0.37 and +0.15 V.\nThat is a dipole of −0.11 ± 0.03 D for each added cation, counted positive where the hafnia's side is positive.\nFrom the stack with no layer, the shift would be −0.02 ± 0.08 V. The check against measurements didn't settle which zero is better.\nFormal ionic charges on the same atoms, with no electronic screening, would give −0.33 ± 0.29 V from the blank.\nIn 4 of the cells, HSE06 at fixed atoms moves the shift by −0.03 ± 0.02 V. That isn't included.\nNo measured shift was compared for B.\nMeasured with Y alone, in other stacks: −0.14 V for 0.1 nm of its oxide, and −0.22 V for 0.7 nm (Zheng et al., IEEE Transactions on Electron Devices, 2022).\nB: effective coordination number 3.0, with B–O bonds of 1.37 Å. Of its oxygens, 24% also bind Si and 49% Hf. Its depths have a standard deviation of 1.7 Å.\nY: effective coordination number 5.2, with Y–O bonds of 2.26 Å. Of its oxygens, 44% also bind Si and 58% Hf. Its depths have a standard deviation of 1.9 Å.\nAgainst the stack with no layer, Si–O–Si bridges change by −2.2 ± 0.2 a cell, and oxygens on just one Si by +4.6 ± 0.4. Against the blank, whose HfO₂ itself opens about two bridges, they change by −0.2 ± 0.2 and +0.4 ± 0.4.\nThickness added to the stack with no layer: +2.43 ± 0.02 Å. The melt was held 2.56 Å taller, by an assumed 35.2 Å³ for each added cation with its oxygen, so this thickness mostly repeats an input.\nGap of the whole slab: 5.01 ± 0.04 eV, against 5.10 in the blank. It is r²SCAN's mean of 4.00 eV, plus the 1.01 eV that HSE06 adds in 4 of the cells.\nIn r²SCAN the highest filled state lies 95% on O, with 27% in the two unmelted outer layers. In r²SCAN the lowest empty state lies 48% on Hf, 45% on O, with 66% in the two unmelted outer layers. A state's shares are as our DFT code divides it among the atoms, and another division would give other shares.\nEnergy to take in a cation from B₂O₃ (space group 152, relaxed in r²SCAN in VASP) and Y₂O₃ (space group 206, relaxed in r²SCAN in VASP): −0.05 ± 0.03 eV. It includes what the fast quench leaves in the glass.\nr²SCAN's root mean square force on the melted atoms was 0.18 eV/Å before it relaxed them. The largest force left in a cell has a median of 0.10 eV/Å, and is at most 10.88.", "run_times": ["melt and quench of 2 cells with the learned potential PET-MAD, 64 runs (164 atoms): 1,966 to 5,581 s each on 4 vCPUs (AMD EPYC, Intel Xeon).", "r²SCAN relaxation in our DFT code, 127 runs (164 atoms): 121 to 955 s each on 16 vCPUs (AMD EPYC, Intel Xeon).", "HSE06 single point in our DFT code, 4 runs (164 atoms): 541 to 671 s each on 16 vCPUs (AMD EPYC)."]}